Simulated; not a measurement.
{"formula": "MgCr2O6", "space_group": "Amm2", "property": "lattice thermal conductivity", "of": {"temperature_K": 300}, "method": {"name": "the phonons' Boltzmann equation by relaxation times, with three-phonon and isotope scattering but none by spins, and wave-like tunnelling between branches, on forces from r²SCAN+U", "program": "The DFT code and phono3py 4.13, with our own scripts for the force constants", "known_error": "In our tests near 300 K, some in PBEsol, crystals that were too anharmonic for this method or had imaginary modes came out at 0.3 to 4 times the measured value."}, "notes": ["The crystal is taken as perfectly ordered, and any mixing of its elements on one kind of site, as in a solid solution, would usually lower the conductivity, and greatly if their masses differ widely.", "The forces are those of the ferromagnetic state that was calculated, at 0 K. Heat that the spins carry is left out, and so is their scattering of phonons. That scattering would lower the lattice's part, above all where the spins are disordered. In our test at 300 K, MnF₂, MnO and MnTe, and NiO and Fe₂O₃ with a U, came out at 0.7 to 1.4 times their measured conductivities, but Cr₂O₃ at 3.4 times.", "An element's sites are numbered in the order in which the structure lists them.", "Wavevectors q are in the reciprocal axes of the conventional cell.", "The remaining notes are on the crystal's structure and ground state.", "In our tests on oxides, the gap in r²SCAN with a U missed measured ones by 0.5 eV on average, and was about as often too wide as too narrow.", "r²SCAN+U can choose the wrong magnetic order, or give one to a crystal that really has none."], "caution": "Some of these results are doubtful; see the notes after them.", "values": {"conductivity_W_per_m_K": null}, "structure": {"cell": {"a": 5.06, "b": 5.399, "c": 9.589}, "sites": [["Mg", "2a", 0, 0, 0], ["Cr", "2a", 0, 0, 0.3749], ["Cr", "2b", 0.5, 0, 0.5066], ["O", "2a", 0, 0, 0.2071], ["O", "2b", 0.5, 0, 0.668], ["O", "8f", 0.2429, 0.2186, 0.4438]], "relaxed_in": "r²SCAN+U (U = 1 eV on Cr)", "starting_structure": "a calculated one from the Alexandria database"}, "ground_state": {"method": "r²SCAN+U", "program": "dft", "energy_above_hull_meV_per_atom": 84, "magnetic_order": "ferromagnetic", "kind_of_order_is_decided_in_this_method": false}, "notes_on_the_results": {"notes": ["The conductivity isn't settled, since the fitted force constants give imaginary phonons, among them a long sound wave of 7i cm⁻¹ at q = (1/7, 0, 0) (in the Brillouin zone of Amm2), moving the atoms mostly along c, with 45% of its kinetic energy on O (28% on O3), 44% on Cr (23% on Cr1 and 21% on Cr2) and 11% on Mg, which may be the fit's error or a real instability.", "With the imaginary modes simply left out, phono3py gives 7.4 W/(m K) at 300 K, as a mean over directions, with principal values from 5.7 to 8.8. That is by relaxation times and tunnelling, and without four-phonon scattering. It may be far off, and counts as no value. In our test in DFT, five real crystals with modes of up to 110i cm⁻¹ came out at 0.3 to 1.9 times their measured conductivities.", "A separate calculation of its harmonic spectrum, by frozen waves, found no imaginary mode at its own wavevectors.", "The remaining notes are on the crystal's structure and ground state.", "The magnetic order is undecided, since the lowest states are too close to rank with confidence.", "The gap depends on the order: in r²SCAN+U and on the same k-points, another state, with opposed spins and no net moment, has a gap that is 0.15 eV wider."]}, "run_times": {"this_property": ["Drawing of randomly displaced supercells: 2 s on 4 vCPUs (AMD EPYC).", "r²SCAN+U single point, 116 runs (spin-polarised): from 11 s (27 atoms, 24 k-points) to 27 s (45 atoms, 12 k-points) on 16 vCPUs (AMD EPYC), summing to 32 min.", "r²SCAN+U single point, 46 runs (spin-polarised): from 20 s (27 atoms, 2×2×2 k-mesh) to 37 s (45 atoms, 4 k-points) on 4 vCPUs (AMD EPYC), summing to 22 min.", "PBEsol+U single point, 5 runs (9 atoms, spin-polarised): from 6 s (72 k-points) to 19 s (300 k-points) on 4 vCPUs (AMD EPYC), summing to 47 s.", "PBEsol+U search for the lowest filling of the orbitals, 2 runs (9 atoms, 3×3×3 k-mesh, spin-polarised, light settings): 5 to 10 s each on 4 vCPUs (AMD EPYC).", "PBEsol+U relaxation (9 atoms, 72 k-points, spin-polarised, 6 steps): 15 s on 4 vCPUs (AMD EPYC).", "PBEsol+U single point with band energies, 3 runs (9 atoms, 300 k-points, spin-polarised): from 20 s (bands at 6 k-points) to 32 s (bands at 102 k-points) on 4 vCPUs (AMD EPYC), summing to 74 s.", "PBEsol+U DFPT permittivity and Born charges with their ground state (9 atoms, 120 k-points, further k-points of its own for the field's response, spin-polarised): 20 s on 16 vCPUs (AMD EPYC).", "phono3py, harmonic phonons, after a fit of force constants to given forces (9 atoms, 1,210 q-points): 34 s on 16 vCPUs (AMD EPYC).", "phono3py, phonon Boltzmann transport by relaxation times with three-phonon scattering, after a fit of force constants to given forces (9 atoms, 1,210 q-points): 2.5 min on 16 vCPUs (AMD EPYC).", "Together these used 11 vCPU-hours."]}}